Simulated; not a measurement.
{"formula": "Ba2EuPoO6", "space_group": "C2/m", "property": "band gap", "method": {"name": "HSE06, without phonons or spin–orbit coupling", "program": "dft", "known_error": "We have no test on trivalent europium, whose empty 4f level may set the gap, and in our tests on three chalcogenides of divalent europium, whose gaps start from 4f levels, HSE06 was 1 to 1.5 eV narrower than the measured gap."}, "notes": ["Whether the gap is direct is judged in the zone of the magnetic cell, which is twice as large as the crystal's primitive cell and folds its bands.", "Spin–orbit coupling, which is left out, may narrow or close this gap.", "In our tests on 27 insulators with polonium, it took 0.7 eV off the gap in the median, and up to 1.5.", "HSE06 with spin–orbit coupling isn't set up here for magnets.", "The remaining notes are on the crystal's structure and ground state.", "Nearly all the compounds of Po from which the hull is built are copies of like elements' compounds, so a missing competing phase is likelier than usual.", "r²SCAN can make the volume of a compound of divalent Eu 5% too small. It also binds trivalent Eu too weakly, by about 0.6 eV for each Eu atom beyond its usual error, in our test against measurement.", "r²SCAN can choose the wrong magnetic order in a metal."], "caution": "The crystal's structure or ground state is in some doubt; see the notes after the results.", "structure": {"cell": {"a": 10.683, "b": 6.139, "c": 10.742, "beta": 109.06}, "sites": [["Ba", "4i", 0.1268, 0, 0.3776], ["Ba", "4i", 0.3724, 0, 0.1201], ["Eu", "4i", 0.2492, 0, 0.7499], ["Po", "2a", 0, 0, 0], ["Po", "2d", 0, 0.5, 0.5], ["O", "4i", 0.0835, 0, 0.842], ["O", "4i", 0.4155, 0, 0.6525], ["O", "8j", 0.1371, 0.258, 0.5991], ["O", "8j", 0.1406, 0.246, 0.1015]], "relaxed_in": "r²SCAN", "starting_structure": "a guess, made by putting other elements into another crystal's structure, with its cell estimated from like compounds, by learned potentials and a fit to DFT's volumes"}, "values": {"band_gap_eV": 0.21, "gap_type": "indirect", "least_direct_gap_eV": 0.53, "band_gap_with_spin_orbit_eV": null}, "ground_state": {"method": "r²SCAN", "program": "dft", "energy_above_hull_meV_per_atom": 0, "band_gap_eV": 0.0, "band_gap_with_spin_orbit_eV": 0.0, "magnetic_order": "antiferromagnetic"}, "notes_on_the_results": {"notes": ["The remaining notes are on the crystal's structure and ground state.", "The crystal's relaxation began in space group Fm-3m with 10 atoms in the primitive cell, and didn't keep that symmetry.", "Its Eu has a moment of about 6 μB, which marks it as trivalent, or nearly so. The real trivalent ion has no moment in its ground state, since its orbital moment, which is left out here, cancels its spin. r²SCAN also puts its one empty majority-spin 4f level at or just above the Fermi level, which closes any real gap or makes it far too narrow.", "r²SCAN puts europium's filled 4f states too high, which often closes a gap. In that functional the crystal's electrons nearly fill whole bands, so the real one may well be a semiconductor."]}, "run_times": {"this_property": ["HSE06 single point with band energies, 5 runs (40 atoms, 16 k-points, spin-polarised): from 5.3 min (bands at 8 k-points) to 9.4 min (bands at 14 k-points) on 32 vCPUs (Intel Xeon), summing to 38 min.", "PBEsol+U single point, 2 runs (40 atoms, 6 k-points, spin-polarised): 94 s to 2.3 min each on 4 vCPUs (Intel Xeon).", "PBEsol+U search for the lowest filling of the orbitals (40 atoms, 6 k-points, spin-polarised, light settings): 6.6 min on 16 vCPUs (Intel Xeon).", "Together these used 22 vCPU-hours."]}}